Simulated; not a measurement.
{"formula": "Ba2SiO4", "space_group": "Pnma", "property": "large polarons", "method": {"name": "r²SCAN, by Fröhlich's model and Feynman's solution of it, from the band masses, the Born charges and the vibrations at Γ", "program": "dft", "known_error": "In our tests on six simple semiconductors and halides, the electrons' coupling lay within 20% of the value that follows from measurements in five (listed by Devreese, arXiv:cond-mat/0004497) and was half of it in CuCl (whose measured phonon we took from memory), and holes, edges of d or f bands and compounds of Pb, Bi or Po weren't tested."}, "notes": ["Masses are in electron masses, at the polar phonons' energy from each band edge, and α is the Fröhlich coupling. The model leaves out short-range forces, which can trap a carrier whatever its α.", "The remaining notes are on the crystal's structure and ground state.", "The gap in r²SCAN is typically 20 to 30% too narrow, by our tests."], "caution": "Some of these results are doubtful; see the notes after them.", "values": {"electron_frohlich_coupling": 3.66, "electron_polaron_binding_meV": 170, "electron_polaron_mass_m_e": 1.7, "hole_frohlich_coupling": 10.1, "hole_polaron_binding_meV": null, "hole_polaron_mass_m_e": null, "mean_longitudinal_polar_phonon_meV": 44}, "structure": {"cell": {"a": 7.521, "b": 5.802, "c": 10.257}, "sites": [["Ba", "4c", 0.0086, 0.25, 0.1943], ["Ba", "4c", 0.339, 0.25, 0.9155], ["Si", "4c", 0.272, 0.25, 0.5794], ["O", "4c", 0.1941, 0.25, 0.4291], ["O", "4c", 0.4885, 0.25, 0.584], ["O", "8d", 0.1928, 0.0189, 0.6498]], "relaxed_in": "r²SCAN", "starting_structure": "a guess, made by putting other elements into another crystal's structure, and relaxing or resizing it with learned potentials"}, "ground_state": {"method": "r²SCAN", "program": "dft", "energy_above_hull_meV_per_atom": 0, "magnetic_order": "none"}, "notes_on_the_results": {"notes": ["ε∞ is 3.35 and ε₀ is 16.0, and 1/ε∞ − 1/ε₀, as a mean over directions, is 0.236. The longitudinal polar modes that screen most lie between 33 and 119 meV. One mean stands for them only roughly.", "Electrons, at Γ: the conductivity mass is 0.71, and α uses ⟨√m⟩² = 0.72. Summed over the polar modes, α is 3.66, and with a mean phonon of 44 meV the length √(ħ/2mω) is 10.9 Å. The polaron is bound by 170 meV, and its mass is 1.7.", "Holes, at Γ: the conductivity mass is 3.2, and α uses ⟨√m⟩² = 5.3. Summed over the polar modes, α is 10.12, and with a mean phonon of 44 meV the length √(ħ/2mω) is 4.1 Å. The polaron is bound by 599 meV, and its mass is 1600. With the band's anisotropy, the coupling is taken to add to the polaron's mass as α = 13.56 would in a round band. By direction and band, the masses run from about 1.8 to 35 or more, so one mass stands for them only roughly. The polaron's binding and mass count as no value, since so strongly coupled a carrier may well trap itself and hop, which a large polaron's model doesn't describe.", "The remaining notes are on the crystal's structure and ground state.", "The crystal's relaxation began in space group P2_1/c with 28 atoms in the primitive cell, and ended within 0.03 Å of the higher symmetry of space group Pnma."]}, "run_times": {"this_property": ["r²SCAN DFPT Γ-point phonons, permittivity and Born charges with their ground state (28 atoms, 24 k-points, further k-points of its own for the field's response): 71 s on 16 vCPUs (AMD EPYC).", "r²SCAN single point with band energies, 3 runs (28 atoms, 24 k-points): from 8 s (bands at 10 k-points) to 30 s (bands at 105 k-points) on 16 vCPUs (AMD EPYC), summing to 51 s.", "Together these used 33 vCPU-minutes."]}}